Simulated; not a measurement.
{"formula": "LiGaSi2O6", "space_group": "C2/c", "property": "Seebeck coefficient against doping and temperature", "of": {"carriers": "electrons"}, "method": {"name": "Boltzmann equation at a constant relaxation time, on HSE06's bands with spin–orbit coupling, as our own script fitted them to its levels and r²SCAN's", "program": "The DFT code and BoltzTraP2 26.3.1", "known_error": "In our only tests with gaps over 1 eV in r²SCAN, on three oxides and TiCoSb, whose gaps reach 2.2 eV, it fell short of all 14 measured coefficients, typically by a third."}, "notes": ["BoltzTraP2 interpolated the bands from 219 k-points that symmetry leaves distinct, and misses further points near the edges by about 1 meV.", "Each mass is that of one parabolic band with as many electrons and the same conductivity or Seebeck coefficient.", "The values without an axis are for grains of all orientations side by side. In so low a symmetry the axes are the conductivity's principal ones, which are found anew at each doping and temperature.", "While one sign of carrier conducts, the coefficient depends on how the relaxation time changes with energy, and not on its length. The second set of values has scattering in proportion to the density of states, which in doped crystals missed measurements by more, nearly always falling short, and sometimes had the wrong sign.", "The highest power factor is sought among the dopings of 10¹⁷ to 10²¹ per cm³ that give the coefficient the carriers' own sign, and leave the Fermi level within 0.5 eV of the gap.", "Doping only moves the Fermi level in the static crystal's bands, which is crude at 10²¹ per cm³. Phonon drag and polarons are left out, and whether the crystal can be so doped or so heated isn't calculated.", "The remaining notes are on the crystal's structure and ground state.", "The gap in r²SCAN is typically 20 to 30% too narrow, by our tests."], "caution": "Some of these results are doubtful; see the notes after them.", "structure": {"cell": {"a": 9.563, "b": 8.594, "c": 5.274, "beta": 110.34}, "sites": [["Li", "4e", 0, 0.243, 0.25], ["Ga", "4e", 0, 0.5987, 0.25], ["Si", "8f", 0.2026, 0.0912, 0.7383], ["O", "8f", 0.114, 0.4159, 0.1444], ["O", "8f", 0.133, 0.2616, 0.6707], ["O", "8f", 0.1432, -0.0034, 0.4537]], "relaxed_in": "r²SCAN", "starting_structure": "a measured one from the Crystallography Open Database"}, "values": {"net_doping_per_cm3": [1e+18, 1e+19, 1e+20, 1e+21], "seebeck_coefficient_microvolt_per_K": {"300 K": [-390, -200, -62, null], "600 K": [-480, -286, -115, null], "900 K": [-534, -337, -156, null]}, "seebeck_coefficient_with_scattering_by_density_of_states_microvolt_per_K": {"300 K": [-340, -158, -40, null], "600 K": [-432, -239, -80, null], "900 K": [-484, -288, -113, null]}, "seebeck_coefficient_by_axis_microvolt_per_K": {"best conducting": {"300 K": [-390, -201, -63, null], "600 K": [-481, -286, -115, null], "900 K": [-535, -338, -156, null]}, "second": {"300 K": [-390, -201, -62, null], "600 K": [-481, -286, -115, null], "900 K": [-534, -338, -156, null]}, "third": {"300 K": [-389, -200, -62, null], "600 K": [-480, -285, -114, null], "900 K": [-533, -337, -155, null]}}, "conductivity_over_relaxation_time_1e18_per_ohm_m_s": {"300 K": [0.062, 0.62, 5.9, null], "600 K": [0.06, 0.6, 5.8, null], "900 K": [0.059, 0.58, 5.7, null]}, "conductivity_over_relaxation_time_by_axis_1e18_per_ohm_m_s": {"best conducting": {"300 K": [0.066, 0.66, 6.3, null], "600 K": [0.064, 0.64, 6.2, null], "900 K": [0.063, 0.63, 6.1, null]}, "second": {"300 K": [0.062, 0.62, 5.9, null], "600 K": [0.06, 0.6, 5.8, null], "900 K": [0.059, 0.59, 5.7, null]}, "third": {"300 K": [0.058, 0.57, 5.4, null], "600 K": [0.056, 0.55, 5.3, null], "900 K": [0.054, 0.54, 5.2, null]}}, "fermi_level_above_the_conduction_band_bottom_eV": {"300 K": [-0.05, 0.02, 0.17, null], "600 K": [-0.16, -0.03, 0.15, null], "900 K": [-0.29, -0.1, 0.13, null]}, "conductivity_mass_in_electron_masses": {"300 K": [0.45, 0.46, 0.48, null], "600 K": [0.47, 0.47, 0.49, null], "900 K": [0.48, 0.48, 0.5, null]}, "seebeck_mass_in_electron_masses": {"300 K": [0.45, 0.45, 0.46, null], "600 K": [0.45, 0.45, 0.46, null], "900 K": [0.46, 0.46, 0.46, null]}, "highest_power_factor_over_relaxation_time_1e10_W_per_m_K2_s": {"300 K": 2.8, "600 K": 7.7, "900 K": 14}, "doping_at_that_power_factor_per_cm3": {"300 K": 3e+19, "600 K": 8e+19, "900 K": 1e+20}, "seebeck_coefficient_at_that_power_factor_microvolt_per_K": {"300 K": -130, "600 K": -132, "900 K": -135}, "gap_of_these_bands_eV": 6.52}, "ground_state": {"method": "r²SCAN", "program": "dft", "energy_above_hull_meV_per_atom": 13, "magnetic_order": "none"}, "notes_on_the_results": {"notes": ["The bands are r²SCAN's, corrected by a fit to HSE06's own levels at 39 k-points. Near the edges the fit misses a point that is left out of it by about 2 meV, on average.", "The bands have a gap of 6.52 eV, against a gap of 5.39 eV in r²SCAN with spin–orbit coupling.", "Within 0.3 eV of their bottom, the conduction bands have minima at Γ (one valley).", "A null Seebeck coefficient at one doping is where the Fermi level would lie over 0.5 eV beyond the gap, which wasn't calculated."]}, "run_times": {"this_property": ["r²SCAN+SOC single point with band energies, 5 runs (20 atoms, 48 k-points): from 12 s (bands at 8 k-points) to 38 s (bands at 116 k-points) on 16 vCPUs (AMD EPYC), summing to 1.9 min.", "Gaussian-process model of a hybrid's correction to the bands, 3 runs: 1 to 2 s each on 4 vCPUs (AMD EPYC), summing to 4 s.", "HSE06+SOC single point with band energies, 2 runs (20 atoms, 18 k-points, light settings): 80 s (bands at 13 k-points) and 87 s (bands at 18 k-points) on 16 vCPUs (AMD EPYC).", "BoltzTraP2, band interpolation and Boltzmann transport (20 atoms, 11 bands, 219 irreducible k-points): 5 s on 4 vCPUs (AMD EPYC).", "BoltzTraP2, band interpolation and search for valleys (20 atoms, 11 bands, 219 irreducible k-points): 3 s on 4 vCPUs (AMD EPYC).", "Together these used 75 vCPU-minutes."]}}